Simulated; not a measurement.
{"formula": "BaMnSe3", "space_group": "C2/c", "property": "Bader charges", "method": {"name": "r²SCAN+rVV10, with Bader's analysis of the density", "program": "our DFT code", "known_error": "In our tests on over 100 crystals, our DFT code's and VASP's mean charges of an element differed by 0.01 e in the median, and by about 0.3 e at most, in perchlorates, where our DFT code's match a calculation with all the electrons."}, "notes": ["A Bader charge is not an oxidation state: in a salt it's usually smaller, and in an alloy it also counts how the atoms share the space.", "Our own script averages the atoms' charges, and gives any maximum of the density on a bond between two like atoms of a non-metal or metalloid to those atoms.", "The remaining notes are on the crystal's structure and ground state.", "r²SCAN+rVV10 can choose the wrong magnetic order, or give one to a crystal that really has none."], "caution": "The crystal's structure or ground state is in some doubt; see the notes after the results.", "values": {"mean_charges_e": {"Ba": 1.5, "Mn": 1.16, "Se": -0.89}, "mean_basin_volumes_Å3": {"Ba": 26.9, "Mn": 10.1, "Se": 29.6}}, "structure": {"cell": {"a": 6.94, "b": 11.936, "c": 6.115, "beta": 97.02}, "sites": [["Ba", "4e", 0, 0.3296, 0.25], ["Mn", "4a", 0, 0, 0], ["Se", "4e", 0, 0.8345, 0.25], ["Se", "8f", 0.2476, 0.0797, 0.2839]], "relaxed_in": "r²SCAN+rVV10", "starting_structure": "a calculated one from the Open Quantum Materials Database"}, "ground_state": {"method": "r²SCAN+rVV10", "program": "our DFT code", "energy_above_hull_meV_per_atom": 26, "magnetic_order": "antiferromagnetic"}, "notes_on_the_results": {"notes": ["The remaining notes are on the crystal's structure and ground state.", "Calculated moments can open a gap as narrow as this crystal's in one that is really a metal, as r²SCAN's do in TaSe₂, though a real gap may also be wider."]}, "run_times": {"this_property": ["Our DFT code, r²SCAN+rVV10 single point with Bader charges (20 atoms, 80 k-points, spin-polarised): 59 s on 16 vCPUs (AMD EPYC)."]}}